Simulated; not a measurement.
{"formula": "HgZnS2", "space_group": "P-4m2", "property": "spin–orbit splittings at the band edges", "method": {"name": "r²SCAN with spin–orbit coupling", "program": "dft", "known_error": "In our tests on 11 semiconductors with no atom heavier than tellurium, r²SCAN's split-off energies were typically 5% under the measured ones (in Carrier and Wei, arXiv:cond-mat/0403409), while its gaps are usually too narrow, and its spin splittings have had only one test against measurement (Sakano et al., arXiv:1205.3005)."}, "notes": ["The bands, and so the gap, were made self-consistent with spin–orbit coupling, with no atom moved."], "caution": "Some of these results are doubtful; see the notes after them.", "structure": {"cell": {"a": 3.962, "c": 5.75}, "sites": [["Hg", "1a", 0, 0, 0], ["Zn", "1c", 0.5, 0.5, 0.5], ["S", "2g", 0, 0.5, 0.2797]], "relaxed_in": "r²SCAN", "starting_structure": "a calculated one from the Open Quantum Materials Database"}, "values": {"r²SCAN_gap_without_the_coupling_eV": 0.91, "r²SCAN_gap_with_the_coupling_eV": 0.89, "valence_top_at": "Γ", "conduction_bottom_at": "Γ", "valence_spin_splitting_meV": 2, "valence_spin_splitting_coefficient_α_eV_Å": 0.19, "conduction_spin_splitting_meV": 0, "conduction_spin_splitting_coefficient_α_eV_Å": "under 0.05"}, "ground_state": {"method": "r²SCAN", "program": "dft", "energy_above_hull_meV_per_atom": 34, "magnetic_order": "none"}, "notes_on_the_results": {"notes": ["r²SCAN's gap with the coupling, 0.89 eV, is well under HSE06's with spin–orbit coupling, 1.53, which can make the spin splittings many times too large.", "Without the coupling, neither edge is a threefold level that lies clear of the other bands, so no split-off energy is given.", "Spins at the valence edge: the band's two branches lie 2.2 meV apart. The edge lies 0.006 Å⁻¹ from Γ, where time reversal makes them meet, and under 1 meV higher than the band there. Near Γ they part by 2αk, with a linear coefficient α of 0.19 eV Å across [0 0 1] and next to nothing along it. The two branches carry next to no spin.", "Spins at the conduction edge: the band's two branches lie within 1 meV of each other. Near Γ they have no splitting that is linear in k, or one with a coefficient under 0.05 eV Å.", "The remaining notes are on the crystal's structure and ground state.", "Learned potentials relaxed some other structures of this formula and put them higher, and DFT didn't calculate them, so one may still be lower.", "Without spin–orbit coupling, a narrow gap in r²SCAN of a compound of Sb, Te, Hg or Tl can be too wide as well as too narrow."]}, "run_times": {"this_property": ["r²SCAN+SOC single point with band energies (4 atoms, 150 k-points, with a search for the band edges): 18 s on 16 vCPUs (AMD EPYC)."]}}